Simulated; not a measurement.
{"series": "On oxides, a metal atom takes 1 OiPr", "what_changes": "the surface", "about": "These values are gathered from the members' own records, and the series may have further members that aren't given here. A pair of members is compared in the methods that have both. The methods disagree on it if two put it in opposite orders, each by more than any stated margin, and it's otherwise too close to tell if one is within that margin. Signs are counted likewise. A percentage is null where the mean size is within the margin. Agreement between methods doesn't show that they're right.", "quantities": [{"quantity": "the energy to take up the last ligand from its acid, in eV", "methods_and_checks": ["A model of a step in thermal atomic layer etching. Materials and reagents are varied systematically, so this pair needn't be a known or workable etch. Each value is the energy of its equation's right side less the left, so a large positive one is a very unfavourable step. What isn't in square brackets is a gas. Each gas is the one written molecule, though some would condense or form dimers, as those of Al and Ga do strongly. Plane-wave PAW DFT, with no zero-point terms. Learned potentials proposed the structures, r²SCAN+rVV10 converged them, and any other method is a single point on those. RPBE has no dispersion term, so can put a state that dispersion binds, as it does a large adsorbed molecule, far too high. This sort missed our check against whether acetylacetone etches oxide powders continuously, a little or not at all, which tests only an order. Over 9 cases, the energy of an atom's whole removal from one flat face in r²SCAN+rVV10 put 7 of 20 like pairs (35%) in the measured order, where the mark was 75% and chance gives 50%. So these energies alone don't tell which oxides an acid etches. No other acid was tested. Split afterwards, 4 of 6 pairs of one valence were right, but only 3 of the other 14. The likely reason is that these energies lack the entropy of the gas that is used up, and so favour a metal that takes more ligands. With two or more ligands on the atom, one search alone can miss a far lower form. "], "members": [{"member": "amorphous SiO₂ with 1.4 free OH per nm²", "note": "[surface] + iPrOH → [Si with 1 OiPr, 1 H]. OiPr is isopropoxide. By a learned potential, the surface with 1 OiPr on its Si atom and 1 H on its O atoms is metastable by about 0.5 eV. The reacting Si is in a strained three-membered ring, so it's probably more reactive than most of a silica surface. The whole face can rebuild to a lower form. Its own record lists a doubt.", "r²SCAN+rVV10": -2.06, "HSE06-D3(BJ)": -2.06, "rev-vdW-DF2": -1.78, "RPBE": -0.73, "ωB97M-V": -2.02}, {"member": "bare MgO(100)", "note": "[surface] + iPrOH → [Mg with 1 OiPr, 1 H]. OiPr is isopropoxide. By DFT, the surface with 1 OiPr on its Mg atom and 1 H on its O atoms is metastable by about 1.1 eV.", "r²SCAN+rVV10": 0.33, "HSE06-D3(BJ)": 0.27, "rev-vdW-DF2": 0.4, "RPBE": 0.94, "ωB97M-V": 0.35}, {"member": "bare bixbyite In₂O₃(111)", "note": "[surface] + iPrOH → [In with 1 OiPr, 1 H]. With 1 OiPr, 1 of the surface's own O has changed site. That state's energy includes this, on which the methods can differ much. OiPr is isopropoxide. By a learned potential, the surface with 1 OiPr on its In atom and 1 H on its O atoms is metastable by about 0.3 eV.", "r²SCAN+rVV10": -1.78, "HSE06-D3(BJ)": -1.65, "rev-vdW-DF2": -1.48, "RPBE": -0.49, "ωB97M-V": -1.83}, {"member": "bare monoclinic HfO₂(-111)", "note": "[surface] + iPrOH → [Hf with 1 OiPr, 1 H]. With 1 OiPr, a ligand is mainly bonded to a neighbouring Hf atom. OiPr is isopropoxide.", "r²SCAN+rVV10": -1.99, "HSE06-D3(BJ)": -1.93, "rev-vdW-DF2": -1.69, "RPBE": -0.48, "ωB97M-V": -2.13}, {"member": "bare monoclinic ZrO₂(-111)", "note": "[surface] + iPrOH → [Zr with 1 OiPr, 1 H]. With 1 OiPr, a ligand is mainly bonded to a neighbouring Zr atom. OiPr is isopropoxide.", "r²SCAN+rVV10": -1.89, "HSE06-D3(BJ)": -1.84, "rev-vdW-DF2": -1.62, "RPBE": -0.41, "ωB97M-V": -2.02}, {"member": "bare rutile SnO₂(110)", "note": "[surface] + iPrOH → [Sn with 1 OiPr, 1 H]. OiPr is isopropoxide. By a learned potential, the surface with 1 OiPr on its Sn atom and 1 H on its O atoms is metastable by about 1.8 eV. Its own record lists a doubt.", "r²SCAN+rVV10": -2.22, "HSE06-D3(BJ)": -2.18, "rev-vdW-DF2": -1.87, "RPBE": -0.72, "ωB97M-V": -2.27}, {"member": "bare rutile TiO₂(110)", "note": "[surface] + iPrOH → [Ti with 1 OiPr, 1 H]. OiPr is isopropoxide. Its own record lists a doubt.", "r²SCAN+rVV10": -1.67, "HSE06-D3(BJ)": -1.7, "rev-vdW-DF2": -1.47, "RPBE": -0.57, "ωB97M-V": -1.72}, {"member": "bare wurtzite ZnO(10-10)", "note": "[surface] + iPrOH → [Zn with 1 OiPr, 1 H]. OiPr is isopropoxide.", "r²SCAN+rVV10": -1.49, "HSE06-D3(BJ)": -1.4, "rev-vdW-DF2": -1.31, "RPBE": -0.64, "ωB97M-V": -1.52}, {"member": "bare α-Al₂O₃(0001)", "note": "[surface] + iPrOH → [Al with 1 OiPr, 1 H]. OiPr is isopropoxide.", "r²SCAN+rVV10": -1.89, "HSE06-D3(BJ)": -1.91, "rev-vdW-DF2": -1.73, "RPBE": -1.21, "ωB97M-V": -1.87}, {"member": "bare β-Ga₂O₃(010)", "note": "[surface] + iPrOH → [Ga with 1 OiPr, 1 H]. With 1 OiPr, 1 of the surface's own O has changed site. That state's energy includes this, on which the methods can differ much. OiPr is isopropoxide. The whole face can rebuild to a lower form.", "r²SCAN+rVV10": -3.21, "HSE06-D3(BJ)": -3.26, "rev-vdW-DF2": -2.9, "RPBE": -2.33, "ωB97M-V": -3.18}], "agreement": {"margin": 0.03, "all methods but RPBE": {"on_each_member's_sign": {"agree": 10, "disagree": 0}, "on_each_pair's_order": {"agree": 40, "disagree": 4, "too_close_to_tell": 1}}, "all methods": {"on_each_member's_sign": {"agree": 10, "disagree": 0}, "on_each_pair's_order": {"agree": 29, "disagree": 13, "too_close_to_tell": 3}}, "HSE06-D3(BJ) against r²SCAN+rVV10": {"on_each_member's_sign": {"agree": 10, "disagree": 0}, "on_each_pair's_order": {"agree": 42, "disagree": 1, "too_close_to_tell": 2}, "mean_difference": 0.021, "mean_absolute_difference_as_percent_of_the_mean_size": 2.9, "mean_absolute_difference_in_changes_between_members_as_percent_of_their_mean_size": 8.6}, "rev-vdW-DF2 against r²SCAN+rVV10": {"on_each_member's_sign": {"agree": 10, "disagree": 0}, "on_each_pair's_order": {"agree": 42, "disagree": 1, "too_close_to_tell": 2}, "mean_difference": 0.242, "mean_absolute_difference_as_percent_of_the_mean_size": 13.1, "mean_absolute_difference_in_changes_between_members_as_percent_of_their_mean_size": 11.3}, "ωB97M-V against r²SCAN+rVV10": {"on_each_member's_sign": {"agree": 10, "disagree": 0}, "on_each_pair's_order": {"agree": 42, "disagree": 1, "too_close_to_tell": 2}, "mean_difference": -0.034, "mean_absolute_difference_as_percent_of_the_mean_size": 3.0, "mean_absolute_difference_in_changes_between_members_as_percent_of_their_mean_size": 8.4}, "RPBE against r²SCAN+rVV10": {"on_each_member's_sign": {"agree": 10, "disagree": 0}, "on_each_pair's_order": {"agree": 31, "disagree": 11, "too_close_to_tell": 3}, "mean_difference": 1.12, "mean_absolute_difference_as_percent_of_the_mean_size": 60.6, "mean_absolute_difference_in_changes_between_members_as_percent_of_their_mean_size": 46.9}}}]}